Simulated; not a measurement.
{"formula": "MnRhCu2", "space_group": "P4/mmm", "property": "orbital make-up of the electronic states", "method": {"name": "r²SCAN, with Löwdin's projections of the states", "program": "our DFT code", "known_error": "In our tests on 61 crystals, our DFT code and VASP agreed within 0.05 eV on a centre and 1 point on a share nine times in ten, but another choice of orbitals often changes a share by 10 to 60% of itself, and typically moves a centre by 0.1 eV, or by 0.3 for an early metal's d and 0.7 for a metal's p."}, "notes": ["Our DFT code projects the states on free atoms' orbitals, made orthogonal by Löwdin's method, and our own script averages over energy, so counts and shares are approximate.", "A shell's centre is the mean energy of the middle 80% of its filled states, over all its element's atoms, and its marks are the means around their 10% and 90% points. Its count includes its share of the bonds, so a formally empty shell has one too.", "Energies are from the Fermi level, and states are counted down to −12 eV. A shell may have gaps between its marks, so its centre is a mean and needn't be a level. Weight in a distant band can pull a mark far out, and the centre too.", "Densities of states are of both spins, and are converged to about 5%, except beside narrow peaks and in dips. Those at the Fermi level are averaged over about 0.1 eV, so beside a steep edge they take in its tail.", "The rest of the states lies in shells that aren't named, such as most elements' outer s, or in no orbital, as between the atoms. Most metals' empty p shells aren't projected on, so their neighbours' counts and shares take in part of that weight.", "The remaining notes are on the crystal's structure and ground state.", "r²SCAN can give a metal moments that are too large, or that the real one lacks, and can choose the wrong order."], "structure": {"cell": {"a": 3.647, "c": 3.847}, "sites": [["Mn", "1a", 0, 0, 0], ["Rh", "1c", 0.5, 0.5, 0], ["Cu", "2e", 0, 0.5, 0.5]], "relaxed_in": "r²SCAN", "starting_structure": "a calculated one from the Alexandria database"}, "values": {"filled_shells": {"Mn 3d": {"electrons_per_atom": 5.5, "centre_eV": -3.03, "lower_mark_eV": -4.9, "upper_mark_eV": -1.1}, "Rh 4d": {"electrons_per_atom": 8.6, "centre_eV": -2.39, "lower_mark_eV": -4.7, "upper_mark_eV": -0.7}, "Cu 3d": {"electrons_per_atom": 9.7, "centre_eV": -2.86, "lower_mark_eV": -4.3, "upper_mark_eV": -1.4}}, "states_at_the_fermi_level_per_eV_per_atom": 0.4, "mean_states_per_eV_per_atom_in_ranges_from_the_fermi_level": {"−1.5 to 0 eV": 1.18, "−0.3 to 0 eV": 0.57, "0 to 0.3 eV": 0.35, "0 to 1.5 eV": 0.41}, "shares_at_the_fermi_level_percent": {"Rh 4d": 38, "Cu 3d": 16, "Mn 3d": 15, "the rest": 32}, "states_at_the_fermi_level_per_eV_per_atom_of_its_element": {"Mn 3d": 0.24, "Rh 4d": 0.61, "Cu 3d": 0.13}}, "ground_state": {"method": "r²SCAN", "program": "our DFT code", "energy_above_hull_meV_per_atom": 38, "magnetic_order": "antiferromagnetic"}, "notes_on_the_results": {"notes": ["Within 1.5 eV of the Fermi level the density of states, per eV and atom and averaged over about 0.1 eV, is highest (1.83) at −1.25 eV. Within 1.5 eV of the Fermi level it is lowest (0.25) at +0.70 eV."]}, "run_times": {"this_property": ["Our DFT code, r²SCAN single point with density of states (8 atoms, 500 k-points, 2,916-point k-mesh for the density of states, spin-polarised): 21 s on 16 vCPUs (AMD EPYC)."]}}